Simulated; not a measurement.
{"formula": "KNaMoF6", "space_group": "P-31c", "property": "band gap", "method": {"name": "HSE06, without phonons or spin–orbit coupling", "program": "dft", "known_error": "In our one test on a magnet of a 4d or 5d metal HSE06's gap was about 2 eV wider than the measured one, and in 44 magnetic insulators of 3d metals it missed by 0.7 eV on average."}, "notes": ["An atomic sphere holds only a third to three quarters of a 4d or 5d ion's spin.", "The remaining notes are on the crystal's structure and ground state.", "The gap in r²SCAN+U may be too narrow, but a U on Mo or W can also open a gap in a crystal that is really a metal.", "r²SCAN+U can choose the wrong magnetic order, or give one to a crystal that really has none."], "caution": "The crystal's structure or ground state is in some doubt; see the notes after the results.", "structure": {"cell": {"a": 5.704, "c": 10.977}, "sites": [["K", "2b", 0, 0, 0], ["Na", "2c", "1/3", "2/3", 0.25], ["Mo", "2d", "2/3", "1/3", 0.25], ["F", "12i", 0.0441, 0.3888, 0.6479]], "relaxed_in": "r²SCAN+U (U = 2.7 eV on Mo)", "starting_structure": "a calculated one from the Alexandria database"}, "values": {"band_gap_eV": 2.28, "gap_type": "direct", "valence_top_at": "Γ", "conduction_bottom_at": "Γ", "least_direct_gap_eV": 2.28, "sizes_of_the_largest_moments_within_atomic_spheres_μB": {"Mo": 1.12}}, "ground_state": {"method": "r²SCAN+U", "program": "dft", "energy_above_hull_meV_per_atom": 22, "band_gap_eV": 1.95, "magnetic_order": "ferromagnetic", "kind_of_order_is_decided_in_this_method": false}, "notes_on_the_results": {"notes": ["Both edges belong to the majority spin.", "The valence bands are as high at M, to within 0.01 eV.", "The remaining notes are on the crystal's structure and ground state.", "The magnetic order is undecided, since the lowest states are too close to rank with confidence."]}, "run_times": {"this_property": ["HSE06 single point, 2 runs (18 atoms, 32 k-points, spin-polarised): 33 to 35 s each on 16 vCPUs.", "PBEsol+U single point, 2 runs (18 atoms, 12 k-points, spin-polarised): 8 s each on 4 vCPUs (Intel Xeon).", "PBEsol+U search for the lowest filling of the orbitals (18 atoms, 12 k-points, spin-polarised, light settings): 48 s on 4 vCPUs (Intel Xeon).", "Together these used 22 vCPU-minutes."]}}